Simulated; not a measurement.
{"film": "amorphous InGaZnO₄ of low density (4.75 g/cm³)", "defect": "one added H", "series": "Added H atoms in amorphous InGaZnO₄ of low density (4.75 g/cm³), from site to site", "method": "Plane-wave PAW DFT in our DFT code, at the one k-point (¼, ¼, ¼) and at the film's own fixed lattice. r²SCAN found the structures, with the middle of a smooth cutoff at 330 eV in the searches and then at 540 eV. HSE06, DD-PBE0 and HISS are single points at those structures, at 510 eV. DD-PBE0 has 1/ε∞ = 0.337 of exact exchange, by the film's calculated ε∞, and HISS is a double range-separated hybrid. An even number of electrons was relaxed without spin, and then tested for a lower magnetic state in r²SCAN, but in the hybrids only at saddles with a narrow gap. \"HSE06, relaxed\" is no single point, but has each structure converged again in HSE06. At each charge DFT relaxed starting structures about the site, and for a full shell that stayed there a learned potential proposed more. The lowest form at the site was taken, which needn't be the lowest in the cell. Where hops were searched, it then settled, step by step, into any lower minimum that it reaches with its electrons kept, either over less than 0.2 eV or, if that minimum is no hop away, by a way no higher than its lowest hop. Values are for the settled form unless they say otherwise. H was searched throughout one sphere, of radius 3.5 Å about an O, so its forms lie at different places. At +1 it's a hydroxyl. At −1 it was searched as H⁻ on metal, and separately as a hydroxyl beside two electrons that metals trap within 4.2 Å of the H, and a level takes the lower of those in each method unless it says otherwise. That second search mostly began by drawing two metals together as the O between them made way. It had no learned potential, hops or settling, so how fast its form arises is unknown, and charge 0 wasn't started from it. A formation energy has the Fermi level at the conduction edge, counts O from ½O₂ and H from ½H₂ at rest, and has Kumagai and Oba's correction for a charge's images. A level (q/q′) is the Fermi level at which those charges tie. Levels are counted from the same method's conduction edge in the perfect cell, with its atoms at rest, so a negative one is in the gap and a positive one in the band. That edge is at Γ, from a 2×2×2 mesh. Electrons that spread over more than a quarter of the atoms are the band's, and give no value. Atoms' shares and charges, lengths and harmonic wavenumbers are r²SCAN's. A free energy adds the ideal gas and three modes for each atom that comes or goes, and no other change in the film's vibrations or edges. To see whether the glass itself had relaxed, each full shell's form was undone, with any missing O put back in the best of up to 25 holes. A form one hop away wasn't, and may include such a gain. It's the end of one of the lowest few hops, and others may end lower. In, Ga and Zn count as bonded to O within 2.65, 2.35 and 2.5 Å, and to H within 2.45, 2.2 and 2.25. A bond to O is broken or made if it passes that by 0.15 Å on both sides. Coordinates are in Å from the O, the vacant site, the H or the middle of two H.", "film's_making": "The film is modelled by 8 cubic, periodic and stoichiometric cells of 168 atoms, with no surface and no hydrogen of their own. A learned potential cooled each from a melt, at 10 K/ps from 1,900 to 700 K, in a swollen box that it then released, which left it less dense, with wider voids. r²SCAN relaxed the cells to zero pressure, though a cube keeps a shear stress of about 1 GPa, and aged them: it put a vacancy (neutral, and +2) or a proton at each O, or a hydride beside each metal atom, relaxed, undid that and relaxed again, and kept any form that was over 0.04 eV lower with no O–O or metal–metal bond. A wider search can still find lower ones. A sputtered or ALD film isn't made so, and its structure may differ.", "known_errors": "At 34 sites r²SCAN's search was repeated with twice the effort and another seed. Of their 60 forms, 49 kept their energy within 0.05 eV. Seven came out lower, by up to 0.4 eV (about 30% of r²SCAN's gap), and four higher, by up to 0.75. Forms in five compositions were relaxed again in cells eight times as large, in r²SCAN at the lower cutoff and with no new search. Some bare vacancies then gave their electrons to the band, and fell by 0.4 to 1.5 eV (30% of r²SCAN's gap or more), so the small cell can hold forms that a film wouldn't. They were all three neutral ones whose filled level lay within 0.3 eV of the conduction edge, three of 13 from there to 0.7, and seven of nine at +1 within 0.6, but none of 13 deeper forms. With electrons kept at the defect, 39 levels moved by 0.05 eV (root mean square; 4% of that gap), and 81 formation energies by 0.06, but 20 others, in which more than five atoms move over 0.5 Å, by 0.18 (15%). At the same structures, 16 r²SCAN levels differed in VASP by 0.04 eV, and 40 formation energies by 0.07 (root mean squares; 3 and 5% of the gap). From each method's conduction edge, 29 levels lay on average 0.57 eV higher in r²SCAN than in the RPA with G₀W₀'s edge, and 0.40 higher in HSE06 (19 and 14% of G₀W₀'s gap). DD-PBE0's and HISS's differed from the RPA's by 2 and 5% of it (root mean squares), though their gaps are 17% wider. Those tests were made before the hydroxyl was searched at −1. With about twice the starts its energy stayed within 0.05 eV at 17 of 24 sites, fell at six, by up to 0.3 eV (about 25% of r²SCAN's gap), and rose at one, by 0.4. A site then also starts from the whole cell's other minima, which lowered about one in eight, by a median of 0.3 eV and up to 1.2. Others may be missed by as much. In cells eight times as large, 20 forms with two electrons trapped beside one H were relaxed again too. Five of the nine whose filled level lay over r²SCAN's conduction edge or within 0.3 eV of it gave them to the band, but none of 11 deeper ones. With their electrons kept, their levels moved by 0.05 eV (root mean square; 3% of r²SCAN's gap). With the hydroxyl, 13 r²SCAN levels differed in VASP by 0.02 eV (2% of the gap), and 11 lay on average 0.57 eV over the RPA's, HSE06's 0.36 over, DD-PBE0's 0.04 under and HISS's 0.06 over (19, 12, 1 and 2% of G₀W₀'s gap). The correction for images puts its whole charge at the H, which by a model of two point charges lowers its level by about 0.02 eV.", "lab_check": "We found no measured thermodynamic level or formation energy of this defect in an amorphous film, so those and their trends with composition are unchecked. r²SCAN and HSE06 make H a shallow donor in crystalline ZnO, In₂O₃ and β-Ga₂O₃, as H or muonium is observed to be, while DD-PBE0 and HISS put its (+1/−1) level 0.3 eV under β-Ga₂O₃'s conduction edge. In dense amorphous InGaZnO₄ each method makes the lowest H⁺ stabler than the lowest H⁻ up to the conduction edge, in all eight cells, and in HSE06 no neutral atom was stable at any of 58 sites, as measured carriers and muons imply. A hydroxyl beside two trapped electrons, which was searched after that check, is stabler than the cell's lowest H⁺ at the edge in one of them in DD-PBE0 and HISS, and in none in r²SCAN or HSE06. With no bar set, H⁻'s filled level there (at the 50 or so sites where it stood out from the valence band) was on average 27% shallower in HSE06 than a measured state that grows with H but may be OH's, and 3 to 6% deeper in HISS and DD-PBE0. Five of hydrogen's harmonic wavenumbers in crystalline ZnO and In₂O₃ were 5.3% from measured ones in r²SCAN (root mean square, with the stretches' anharmonicity taken out), which just misses our bar of 5%. HSE06's gap of amorphous InGaZnO₄ is 21% under measured ones, and DD-PBE0's and HISS's are 8 to 9% over.", "cell": {"atoms": "In24 Ga24 Zn24 O96", "side_Å": 13.74, "film's_density_g/cm³": 4.75}, "site": "cell 7, site 124, an O that was chosen at random, apart from its cell's others", "cell's_gap_eV": {"r²SCAN": 1.6, "HSE06": 2.69, "DD-PBE0": 4.22, "HISS": 3.55, "HSE06, relaxed": 2.76}, "calculated_static_permittivity_in_the_correction": 8.0, "charges": [{"charge": "+1", "starting_structures": "57, of which 18 went to another place or bonding", "hydrogen_is": "a hydroxyl", "hydrogen": [{"nearest_O_Å": 0.996, "next_O_Å": 1.74, "between_those_O_Å": 2.73, "nearest_O's_metals": "Zn at 2.12 Å (4 O), Zn at 2.13 Å (4 O), In at 2.21 Å (6 O)", "Bader_charge_e": 0.61}], "from_the_chosen_site_Å": 2.84, "film's_change": {"furthest_move": "In by 0.55 Å", "move_over_0.5_Å": "1 In"}, "atoms_within_3.5_Å_xyz": "H 0.00 0.00 0.00; O -0.62 -0.74 -0.24; O 1.24 1.19 0.27; Zn 0.80 -2.32 -0.30; In 0.13 2.22 -1.26; Zn -1.23 -1.55 1.63; In -1.92 -0.52 -2.02; O 1.31 0.87 -2.40; In 2.83 0.29 -0.89; O -1.20 2.71 0.37; O -1.93 1.70 -1.90; In -1.65 1.79 2.15; O 2.66 -1.80 -0.49; O 0.17 -2.84 1.58; O -1.44 -0.12 3.02", "H's_wavenumbers_cm⁻¹": [3108, 1135, 969], "formation_energy_eV": {"r²SCAN": -0.29, "HSE06": -0.06, "DD-PBE0": 0.59, "HISS": 0.35, "HSE06, relaxed": -0.04}, "of_which_the_images'_correction_in_r²SCAN_eV": 0.17, "a_lower_form_one_hop_away": {"hop": "the proton moves to another O", "barrier_in_r²SCAN_eV": 0.23, "formation_energy_eV": {"r²SCAN": -0.56, "HSE06": -0.31, "DD-PBE0": 0.34, "HISS": 0.09, "HSE06, relaxed": -0.29}}, "to_add_for_a_free_energy_eV": {"for its H, against 0.05 bar of H₂": {"250 °C": 0.57}}}, {"charge": "0", "searched_without": "any start from the hydroxyl beside trapped electrons, which with one electron may be a form too, and the lowest", "starting_structures": "2, of which 2 gave electrons to the conduction band", "no_form": "r²SCAN found none here, and the hybrids weren't tried."}, {"charge": "−1", "searched_as": "H⁻ on metal", "starting_structures": "45, of which 11 went to another place or bonding and 8 gave electrons to the conduction band", "hydrogen_is": "H on metal", "hydrogen": [{"nearest_O_Å": 2.408, "its_metals": "In at 1.86 Å (4 O), Zn at 1.87 Å (3 O), In at 2.27 Å (6 O)", "Bader_charge_e": -0.43}], "from_the_chosen_site_Å": 2.53, "film's_change": {"furthest_move": "O by 1.21 Å", "move_over_0.5_Å": "1 O", "bonds_broken": "1 In–O", "bonds_made": "1 In–O"}, "atoms_within_3.5_Å_xyz": "H 0.00 0.00 0.00; In 0.64 -1.67 -0.50; Zn -0.11 0.21 1.85; In -2.22 -0.20 -0.41; O 1.56 -1.08 1.48; O -1.07 -1.21 -1.87; O -1.73 -0.73 1.66; O 1.03 1.54 -1.77; O -1.70 1.94 -0.43; Ga -0.55 2.53 -1.71; O 1.69 -1.29 -2.33; O 2.59 1.69 0.73; O 0.47 1.71 2.78; In 0.37 0.15 -3.30; Ga 2.98 0.10 1.58", "H's_wavenumbers_cm⁻¹": [1321, 1081, 792], "highest_filled_Kohn–Sham_level_with_over_8%_on_H,_where_near_or_over_the_valence_edge_eV": {"r²SCAN": -1.18, "HSE06": -2.11, "DD-PBE0": -3.57, "HISS": -2.87, "HSE06, relaxed": -2.17}, "formation_energy_eV": {"r²SCAN": 1.32, "HSE06": 1.16, "DD-PBE0": 0.59, "HISS": 0.97, "HSE06, relaxed": 1.12}, "of_which_the_images'_correction_in_r²SCAN_eV": 0.13, "a_lower_form_one_hop_away": {"hop": "from H on metal to a hydroxyl", "barrier_in_r²SCAN_eV": 0.68, "formation_energy_eV": {"r²SCAN": 1.04, "HSE06": 0.81, "DD-PBE0": 0.32, "HISS": 0.75, "HSE06, relaxed": 0.76}}, "to_add_for_a_free_energy_eV": {"for its H, against 0.05 bar of H₂": {"100 °C": 0.31}}}, {"charge": "−1", "searched_as": "a hydroxyl beside two trapped electrons", "starting_structures": "102, of which 8 went to another place or bonding, 45 gave electrons to the conduction band and 7 trapped their charge elsewhere in the film. The structure given was relaxed from a minimum of another search in this cell", "hydrogen_is": "a hydroxyl", "hydrogen": [{"nearest_O_Å": 0.972, "next_O_Å": 2.23, "between_those_O_Å": 3.02, "nearest_O's_metals": "Zn at 2.09 Å (4 O), In at 2.20 Å (5 O), In at 2.26 Å (5 O)", "Bader_charge_e": 0.59}], "trapped_electrons": {"of_the_highest_filled_level": "In with 3 O has 21% (and gains 0.58 e), In with 5 O has 16% (and gains 0.49 e)", "closest_of_those_metals": "In–In at 2.81 Å, against 3.65 in the perfect film"}, "from_the_chosen_site_Å": 3.23, "film's_change": {"furthest_move": "O by 3.92 Å", "move_over_0.5_Å": "5 O, 1 Zn, 2 In and 1 Ga", "bonds_broken": "2 In–O, 3 Ga–O and 1 Zn–O", "bonds_made": "1 Ga–O and 2 Zn–O"}, "atoms_within_3.5_Å_xyz": "H 0.00 0.00 0.00; O -0.34 -0.84 0.36; O 0.78 0.75 -1.95; Zn 0.16 -0.61 2.37; O -2.10 1.16 -0.90; In 0.66 -2.32 -0.92; In -2.41 -0.99 -0.53; O 0.54 1.21 2.31; Ga -0.82 1.75 -2.08; O 2.61 1.12 0.28; O 2.04 -1.96 0.60; O -1.12 -1.81 -2.07; Ga 2.42 1.44 -1.53; Ga 3.04 -0.48 1.07", "H's_wavenumbers_cm⁻¹": [3648, 836, 733], "trapped_electrons'_Kohn–Sham_level_eV": {"r²SCAN": -0.69, "HSE06": -1.36, "DD-PBE0": -2.67, "HISS": -1.89, "HSE06, relaxed": -1.47}, "formation_energy_eV": {"r²SCAN": -0.13, "HSE06": -0.43, "DD-PBE0": -1.05, "HISS": -0.76, "HSE06, relaxed": -0.47}, "of_which_the_images'_correction_in_r²SCAN_eV": 0.1, "relaxed_at_+1,_in_r²SCAN_at_the_lower_cutoff": {"over_the_form_given_at_+1_eV": 0.99, "film's_furthest_atom_from_its_first_place_Å": 3.74}}], "level_(+1/−1)_from_the_conduction_edge_eV": {"r²SCAN": 0.08, "HSE06": -0.18, "DD-PBE0": -0.82, "HISS": -0.55, "HSE06, relaxed": -0.21}, "that_level_with_each_form_at_−1_eV": {"searched as H⁻ on metal": {"r²SCAN": 0.8, "HSE06": 0.61, "DD-PBE0": 0.0, "HISS": 0.31, "HSE06, relaxed": 0.58}, "searched as a hydroxyl beside two trapped electrons": {"r²SCAN": 0.08, "HSE06": -0.18, "DD-PBE0": -0.82, "HISS": -0.55, "HSE06, relaxed": -0.21}}, "that_level_with_the_lower_forms_one_hop_away_eV": {"r²SCAN": 0.22, "HSE06": -0.06, "DD-PBE0": -0.7, "HISS": -0.43, "HSE06, relaxed": -0.09}, "stable_charge_at_the_conduction_edge,_before_any_hop": {"r²SCAN": "+1", "HSE06": "−1", "DD-PBE0": "−1", "HISS": "−1", "HSE06, relaxed": "−1"}, "those_methods_agree_on_it": false, "notes": ["In the first form at −1, the film doesn't go back once the defect is undone, but in r²SCAN stays 0.29 eV over where it began.", "In the second form at −1, the film doesn't go back once the defect is undone, but in r²SCAN stays 0.12 eV over where it began."], "note_on_the_runs": "A run of rough relaxations has up to four, with the time of all and the steps of the longest.", "run_times": ["rough r²SCAN relaxations of a search, in our DFT code, 31 runs (168 to 169 atoms): 84 to 817 s each on 8 vCPUs (AMD EPYC).", "relaxations with a learned potential, and not DFT, 2 runs (169 atoms): 3 to 7 s each on one shared H100.", "r²SCAN relaxation and single point, in our DFT code, 5 runs (168 to 169 atoms): 227 to 418 s each on 8 vCPUs (AMD EPYC, Intel Xeon).", "single points in HSE06, DD-PBE0, HISS, with the search for lower states, in our DFT code, 3 runs (168 to 169 atoms): 40 to 57 s each on one H200.", "HSE06 relaxation and single point, in our DFT code, 3 runs (168 to 169 atoms): 26 to 35 s each on one H200.", "r²SCAN force constants by finite differences, in our DFT code, 3 runs (169 atoms): 273 to 516 s each on 8 vCPUs (AMD EPYC).", "the molecule H₂ in each method, in our DFT code (2 atoms): 55 s on one H200.", "rough r²SCAN relaxations of a search, in our DFT code, 29 runs (168 to 169 atoms): 162 to 2,127 s each on 4 vCPUs (AMD EPYC, Intel Xeon).", "single points in HSE06, DD-PBE0, HISS, with the search for lower states, in our DFT code (169 atoms): 46 s on one H100.", "HSE06 relaxation and single point, in our DFT code (169 atoms): 26 s on one H100.", "rough r²SCAN relaxations of a search, in our DFT code (168 atoms): 10 s on one H200.", "r²SCAN relaxation and single point, in our DFT code (168 atoms): 15 s on one H100.", "single points in r²SCAN, HSE06, DD-PBE0, HISS, with the search for lower states, in our DFT code (168 atoms): 132 s on one H200.", "single points in HSE06, with the search for lower states, in our DFT code (168 atoms): 40 s on one H200."]}